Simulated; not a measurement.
{"formula": "Zn3Ga2Al", "space_group": "P6_3/mmc", "property": "optical response and colour of a metal", "method": {"name": "r²SCAN", "program": "dft", "known_error": "In our tests on 21 metals, its reflectance near 633 nm missed the measured one by 4 percentage points in the median, but by 19 to 28 in copper, TiN and AuAl₂, and in an earlier test by 38 in VN."}, "notes": ["The spectrum is that of independent particles, without local fields or spin–orbit coupling. The free electrons' damping isn't calculated, but taken as 0.1 eV. The transitions between bands are smeared by 0.1 eV, and their lifetimes, which would smooth peaks and dips, are left out.", "A reflectance is a flat surface's at normal incidence, and the colour is that of its mirror reflection in daylight. They and ε are means over polarisations. The film is free-standing and has that mean ε, and the sunlight is AM1.5G. The sphere is far smaller than the wavelength, and a value for a range is a mean over photon energy.", "The lowest plasmon is taken as the first energy at which ε₁ rises through zero with an ε₂ under 2, or under 5 if that zero is sharp. The strongest peak of energy loss can lie far higher. Over 8 eV ε₁ often grazes zero, so the plasmon can be many eV wide, and another zero could have counted. Its energy hasn't been tested against measurement."], "structure": {"cell": {"a": 2.797, "c": 27.89}, "sites": [["Zn", "2a", 0, 0, 0], ["Zn", "4f", "1/3", "2/3", 0.1677], ["Ga", "4f", "1/3", "2/3", 0.5836], ["Al", "2b", 0, 0, 0.25]], "relaxed_in": "r²SCAN", "starting_structure": "a calculated one from the Alexandria database"}, "values": {"unscreened_plasma_energy_of_free_electrons_eV": 9.86, "least_unscreened_plasma_energy_over_polarisations_eV": 9.53, "polarisation_of_plasmon_and_onset": "none, as they are those of the mean ε", "lowest_plasmon_eV": 13.72, "interband_onset_eV": null, "reflectance_percent": {"450 nm": 92, "550 nm": 93, "633 nm": 94, "650 nm": 94}, "permittivity_at_633_nm": {"ε1": -55, "ε2": 12}, "interband_ε2": {"0.5 eV": 216, "0.75 eV": 207, "1 eV": 107, "1.25 eV": 65, "1.5 eV": 31, "2 eV": 10, "3 eV": 5.2, "5 eV": 1.2}, "plasmonic_quality_−ε1/ε2_at_633_nm": 4.6, "colour_CIELAB": {"L*": 97, "a*": 0, "b*": 1, "C*": 1}, "sunlight_absorbed_by_an_opaque_piece_percent": 7, "daylight_through_a_10_nm_film_percent": 11, "width_of_hyperbolic_range_eV": 0.0, "absorption_of_a_small_sphere_in_water_um2_per_um3": {"400 to 700 nm": 2.4, "700 to 1350 nm": 0.51}, "mean_interband_ε2_from_800_to_2500_nm": 119}, "ground_state": {"method": "r²SCAN", "program": "dft", "energy_above_hull_meV_per_atom": 95, "magnetic_order": "none"}, "notes_on_the_results": {"notes": ["The free electrons' plasma energy is 9.86 eV (9.5 across c and 10.5 along c). With the transitions between bands, the lowest plasmon lies at 13.72 eV, where the mean ε₁ rises through zero and ε₂, with the free electrons' part, is 0.36.", "The mean ε₂ of the transitions between bands is already over 1 at 0.3 eV, the lowest energy that is looked at, so no onset is given. A clear window, in which it stays under 1 just above the plasmon, is looked for only where the plasmon lies under 5 eV.", "At 633 nm, depending on the polarisation, it reflects 95% across c and 93% along c, a contrast of 2 points.", "The absorption of a small sphere of it in water has no strong, clear peak between 0.5 and 5 eV, but rises to 28 μm² per μm³ by 5 eV. The sphere's plasmon needs ε₁ near −3.5 and a small ε₂."]}, "run_times": {"this_property": ["r²SCAN single point with independent-particle optics (12 atoms, 512 k-points, 128 bands, k·p interpolation between the k-points): 5.4 min on 4 vCPUs (Intel Xeon)."]}}